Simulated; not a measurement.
{"material": "amorphous As₄₂Sb₆Se₅₂", "nominal_atomic_percent": {"As": 42.0, "Sb": 6.0, "Se": 52.0}, "how_its_cells_were_made": "A learned potential (a NEP) cooled 6 melts of about 100 atoms (starting temperature 1200 K) at 0.7 K/ps, under 0.3 GPa, and another, PET-MAD, annealed them. VASP, in r²SCAN+rVV10 without spin, then relaxed each glass's atoms and volume at 0 K. The melts were cooled under a load, which was chosen to bring six trial glasses near their measured densities. So fast a quench leaves more disorder than a real glass has, and the composition may really crystallise or unmix.", "cell": "Number 3 of 6. One cell's values scatter about the glass's.", "atoms_in_the_cell": {"As": 42, "Sb": 6, "Se": 52}, "structure": {"method": "A learned potential's quench, last relaxed in r²SCAN+rVV10 by our DFT code.", "cubic_cell_side_angstrom": 14.208, "positions_angstrom": {"As": [[3.53, 12.94, 4.39], [0.43, 13.16, 9.04], [6.25, 0.27, 2.92], [12.78, 12.62, 10.59], [6.21, 6.37, 6.22], [11.74, 3.78, 4.37], [14.11, 6.84, 6.39], [2.19, 9.68, 4.78], [13.79, 12.68, 4.06], [3.66, 12.15, 1.08], [11.05, 11.3, 6.51], [9.48, 13.1, 10.82], [7.82, 10.89, 1.01], [5.34, 11.43, 5.21], [12.96, 3.61, 10.14], [10.5, 8.99, 5.87], [13.63, 0.27, 12.06], [8.86, 2.32, 8.59], [1.06, 0.9, 6.14], [9.6, 0.09, 2.12], [10.7, 7.79, 8.09], [2.4, 2.18, 2.65], [6.51, 12.87, 9.01], [0.75, 2.84, 0.92], [14.21, 4.78, 12.68], [10.16, 8.47, 13.81], [9.81, 11.19, 9.11], [10.64, 5.91, 3.4], [10.03, 2.03, 13.61], [2.03, 9.67, 8.36], [2.25, 12.99, 6.51], [6.55, 4.09, 11.22], [3.95, 8.83, 0.37], [13.21, 8.36, 3.81], [3.37, 4.03, 12.84], [12.11, 10.21, 2.38], [6.45, 5.45, 8.49], [11.27, 4.16, 14.18], [13.13, 8.37, 8.13], [10.8, 5.81, 12.28], [13.51, 3.55, 7.62], [4.4, 10.11, 7.89]], "Sb": [[5.23, 8.52, 10.03], [7.68, 3.12, 4.95], [7.23, 6.82, 13.62], [2.05, 10.98, 12.08], [3.57, 5.34, 3.55], [9.13, 8.8, 2.37]], "Se": [[1.68, 9.05, 13.81], [9.45, 12.54, 0.43], [7.04, 12.32, 3.69], [1.22, 0.69, 10.52], [9.57, 5.04, 1.44], [13.29, 0.14, 7.43], [0.7, 5.45, 8.22], [10.44, 9.13, 10.13], [1.84, 12.98, 14.01], [4.73, 0.73, 4.74], [4.84, 10.83, 13.54], [8.34, 9.86, 13.03], [4.7, 7.18, 12.97], [9.5, 14.15, 8.61], [7.84, 2.09, 10.75], [4.97, 14.17, 0.92], [2.14, 2.01, 13.32], [1.19, 5.18, 0.62], [8.32, 9.27, 4.96], [4.57, 2.74, 11.17], [11.87, 9.97, 14.1], [13.69, 10.61, 11.46], [8.42, 5.47, 5.71], [10.12, 2.13, 4.92], [3.01, 0.67, 7.73], [11.88, 1.67, 11.09], [11.55, 0.97, 1.01], [1.58, 3.84, 4.25], [4.43, 9.49, 4.0], [11.36, 11.97, 4.09], [2.24, 7.9, 6.59], [1.88, 5.16, 11.27], [6.97, 1.92, 7.15], [6.94, 4.16, 13.62], [12.99, 6.81, 12.32], [13.96, 11.66, 1.83], [11.8, 4.9, 6.56], [4.36, 3.45, 1.96], [12.73, 6.54, 2.34], [13.25, 10.62, 7.17], [7.65, 7.3, 9.38], [4.31, 11.9, 9.5], [4.74, 4.54, 5.73], [10.88, 4.77, 10.08], [1.3, 8.26, 3.08], [13.7, 0.73, 3.66], [2.27, 8.52, 10.39], [6.89, 7.45, 1.93], [8.24, 1.8, 1.05], [7.16, 12.81, 11.31], [4.29, 6.25, 9.23], [7.56, 10.75, 8.4]]}}, "density": {"method": "The volume that VASP's r²SCAN+rVV10 gave after the learned potential's quench.", "known_error": "It was about 4% under the measured density in 32 chalcogenide glasses and films.", "g_per_cm3": 4.62}, "thermal_conductivity": {"method": "Calculated by the harmonic theory of Allen and Feldman, in r²SCAN+rVV10 without spin, by our plane-wave PAW DFT code. That relaxed the cell's atoms again at its volume, to 0.003 eV/Å, and found its force constants by perturbation theory, at 300 eV and Γ. They were interpolated to 4×4×4 wavevectors, with the long-ranged forces of the Born charges. A mode's diffusivity sums its couplings to the others by the heat flux, and we gave that sum's delta function a Gaussian's standard deviation of 0.38 meV, which is four spacings of the lower half of the modes. The modes have Bose–Einstein statistics, and the structure is frozen at every temperature. Anharmonicity, the long free paths of sound waves, any electrons' heat and a film's interfaces are left out.", "known_error": "It usually reads low, and it failed its check on changes. For about 35 chalcogenide glasses and films at room temperature, it gave a median of about 0.75 of the measured value, and 0.6 to 1.15 for eight in ten. Most bulk selenides read about 0.7, as did Ge₂Sb₂Te₅, the best-measured film, while one laboratory's films and two Te-rich glasses mostly read high. It followed the changes among bulk Ge–Ga–Se glasses, but among like tellurides it did worse than assuming none. Other temperatures are unchecked, and many such glasses soften or crystallise below 600 K.", "at_300_k_w_per_m_k": 0.161, "along_x_y_and_z_at_300_k_w_per_m_k": [0.162, 0.155, 0.166], "by_temperature_w_per_m_k": {"100 K": 0.146, "150 K": 0.155, "200 K": 0.158, "250 K": 0.16, "300 K": 0.161, "400 K": 0.162, "500 K": 0.162, "600 K": 0.163}}, "dielectric_response": {"method": "Perturbation theory in r²SCAN+rVV10 by our DFT code, on one shifted k-point, with the ions' part from the harmonic modes at Γ. One soft mode can dominate that part in a cell.", "known_error": "These weren't checked against measurements, and defect levels in a quenched cell's gap can inflate them. In 99 chalcogenide cells the electronic constant was a median 6% above that of a method in VASP, and the static one 9%. In this cell, the program warned that the k-points may be too few for this response.", "electronic_dielectric_constant": 10.5, "static_dielectric_constant": 17.5, "mean_born_charges_e": {"As": 1.25, "Sb": 2.74, "Se": -1.33}}, "run_times": ["r²SCAN+rVV10 relaxation, perturbation theory with a field and Allen–Feldman sums in our DFT code (100 atoms): 1,195 s on 16 vCPUs (AMD EPYC)."]}